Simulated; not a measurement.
{"formula": "C6H6CuN2O4", "space_group": "C2/c", "property": "lattice thermal conductivity", "of": {"temperature_K": 300}, "method": {"name": "the phonons' Boltzmann equation with three-phonon, four-phonon and isotope scattering but none by spins, and wave-like tunnelling between branches, on forces from r²SCAN+rVV10", "program": "The DFT code, phono3py 4.13 and FourPhonon 1.3, with our own scripts for the force constants", "known_error": "In our tests near 300 K, some in PBEsol, crystals that were too anharmonic for this method or had imaginary modes came out at 0.3 to 4 times the measured value."}, "notes": ["The forces are those of the antiferromagnetic state that was calculated, at 0 K. Heat that the spins carry is left out, and so is their scattering of phonons. That scattering would lower the lattice's part, above all where the spins are disordered. In our test at 300 K, MnF₂, MnO and MnTe, and NiO and Fe₂O₃ with a U, came out at 0.7 to 1.4 times their measured conductivities, but Cr₂O₃ at 3.4 times.", "An element's sites are numbered in the order in which the structure lists them.", "Wavevectors q are in the reciprocal axes of the conventional cell.", "The remaining notes are on the crystal's structure and ground state.", "Another structure of this formula may hold other molecules, as an isomer does, and then isn't a form of the same compound.", "r²SCAN binds monovalent Cu in oxides too weakly against divalent Cu and the metal, by about 0.1 eV for each Cu atom in our test against measurement. So it makes Cu₂O unstable against CuO and Cu, though the real one is stable.", "Without a U, the gap in r²SCAN+rVV10 of a compound with moments on an open d shell can be several times too narrow.", "r²SCAN+rVV10 can choose the wrong magnetic order, or give one to a crystal that really has none."], "caution": "Some of these results are doubtful; see the notes after them.", "values": {"conductivity_W_per_m_K": null}, "structure": {"cell": {"a": 11.298, "b": 7.539, "c": 8.48, "beta": 94.38}, "sites": [["Cu", "4c", 0.25, 0.25, 0], ["C", "8f", 0.0012, 0.1749, 0.4744], ["C", "8f", 0.1038, 0.0744, 0.4708], ["C", "8f", 0.1631, 0.4703, 0.2478], ["O", "8f", 0.1427, 0.4875, 0.885], ["O", "8f", 0.2201, 0.3311, 0.2141], ["N", "8f", 0.102, 0.1002, 0.9965], ["H", "8f", 0.0031, 0.3166, 0.4551], ["H", "8f", 0.1308, 0.4441, 0.6484], ["H", "8f", 0.1873, 0.1351, 0.4471]], "relaxed_in": "r²SCAN+rVV10", "starting_structure": "a measured one from the Crystallography Open Database"}, "ground_state": {"method": "r²SCAN+rVV10", "program": "dft", "energy_above_hull_meV_per_atom": 255, "magnetic_order": "antiferromagnetic"}, "notes_on_the_results": {"notes": ["The conductivity isn't settled, since the calculation gives its phonons a mean width of 51.6% of their frequencies, counting none as over 100%, which is too wide for the method, whose limit is 8%. That width may be the method's error, since the crystal has stiff bonds, with phonons up to 3225 cm⁻¹, and where such bonds swing, as in a molecular ion, this method can overstate four-phonon scattering. Without four-phonon scattering, whose calculated rates are unsure once they are so high, the mean width would be 3.2%. The fitted force constants give no imaginary phonon.", "The solution itself came to 1.42 W/(m K), as a mean over directions. That and the figures below may be far off, and count as no values. In our tests, crystals that were too anharmonic mostly came out at 0.4 to 0.9 times their measured conductivities, but CuI at 4 times. The force constants were fitted to the forces in 36 randomly displaced supercells, with Born charges found by perturbation theory with PBEsol+U, on the crystal as relaxed in that, with a U of 7 eV on Cu.", "By direction, the solution came to 1.39 W/(m K) along a, 1.62 along b and 1.29 along c, and its principal values are 1.20, 1.45 and 1.62. The lowest lies 31° from the normal to a and b.", "The heat capacity is 1.95 MJ/(m³ K). In displacements as large as classical thermal motion's, the cubic forces are 13% of the harmonic ones. The strongest bonds set that figure, which says little of a loosely held atom. Over all the modes, most of which carry little heat, the phonons' widths are on average 51.6% of their frequencies, and would be 3.2% without four-phonon scattering. Four-phonon collisions make 61% of the scattering of those that carry the heat.", "Half of the heat is carried by phonons below 41 cm⁻¹, and nine tenths below 113, in a spectrum that reaches 3225 and whose widest gap runs from 1643 to 2994. Half is carried by free paths of over 4.2 nm, in modes that hold 0.55% of the heat capacity. Half is carried by phonons that are faster than 2.8 km/s, and half by those that live longer than 1.8 ps. These medians follow whichever modes still carry the heat, so more scattering can raise them.", "By frequency, in steps of 50 cm⁻¹ from zero, the shares of the heat are 63, 26, 4, 0, 0 and 2%, with 4% above 300. By branch, counted from the lowest at each wavevector, the first 6 carry 23, 36, 21, 4, 4 and 1%, and the other 108 together 11%.", "These are the 8 modes with the largest shares of the heat on this mesh of 150 wavevectors, each with its number of equivalent wavevectors, its frequency, speed and lifetime, and their joint share: branch 3 at q = (0, 0, 1/5), ×2, 36 cm⁻¹, 4.3 km/s, 6.0 ps, 9.3%; branch 2 at q = (0, 0, 1/5), ×2, 21 cm⁻¹, 2.8 km/s, 12 ps, 7.9%; branch 2 at q = (1/3, 1/5, 0), ×4, 31 cm⁻¹, 2.9 km/s, 3.0 ps, 4.5%; branch 2 at q = (0, 1/5, 1/5), ×4, 35 cm⁻¹, 3.6 km/s, 1.8 ps, 3.9%; branch 2 at q = (0, 1/5, 0), ×2, 35 cm⁻¹, 3.7 km/s, 2.5 ps, 3.4%; branch 3 at q = (1/3, 0, 0), ×2, 50 cm⁻¹, 3.9 km/s, 1.9 ps, 3.2%; branch 2 at q = (1/3, 0, 1/5), ×2, 36 cm⁻¹, 3.4 km/s, 2.6 ps, 2.6%; branch 1 at q = (0, 0, 1/5), ×2, 14 cm⁻¹, 1.8 km/s, 9.3 ps, 2.5%. The modes nearest Γ also stand for the longer waves that the mesh misses, so their shares, and those of the lowest frequencies, depend on the mesh. The four-phonon rates are sampled at random, so the lifetime and share of a mode that is scattered mostly that way can be far off.", "It would be 60% higher without four-phonon scattering, the same with one isotope of each element, and the same by relaxation times, which treat every collision as resisting the flow. Tunnelling between modes gives 80% of it, or 1.1 W/(m K), which is left out of the shares of the heat above. Our own correction for the longest sound waves, which phono3py's mesh samples poorly, gives 4% of the conductivity. In grains of 100 nm, whose walls scatter every phonon, it is 1.40 W/(m K), or 99% as much. That includes 1.1 W/(m K) of tunnelling, which was calculated again with the walls' scattering added to the modes' widths. Of the heat in those grains, tunnelling aside, half is carried below 43 cm⁻¹ and nine tenths below 123, and the lowest three branches carry 78%. With tunnelling, the conductivity within such a grain is 1.37 W/(m K) along a, 1.61 along b and 1.24 along c. Tunnelling isn't calculated again for the mean values without four-phonon scattering and with one isotope of each element, but is held at 1.1 W/(m K).", "By the fitted force constants, the lowest optical mode at Γ is 55 cm⁻¹, moving the atoms mostly along a, with 37% of its kinetic energy on Cu, 24% on C (12% on C2 and 11% on C1), 22% on O (14% on O2) and 14% on N; and the lowest mode of the waves that double the cell, at q = (1/2, 1/2, 1/2), is 32 cm⁻¹, with 34% of its kinetic energy on Cu, 27% on O (17% on O2), 24% on C (11% on C2) and 13% on N. Under 40 cm⁻¹ the fit can be off by tens of cm⁻¹, and can hide a weak instability. A mode can be low because its atoms are heavy, so these shares needn't show which atom is held most loosely.", "At 300 K its phonons are strongly damped. Heat then also shifts their frequencies, which is left out, and can change the value by a third or more. The widths and the four-phonon share may be too high, and the conductivity too low, since the crystal has stiff bonds, with phonons up to 3225 cm⁻¹, and where such bonds swing, as in a molecular ion, this method can overstate four-phonon scattering. Hydrogen's zero-point motion is large, and its effect on the force constants is left out. In our test, r²SCAN gave LiH 1.5 times its measured conductivity, and NaH 3 times a pressed pellet's.", "A separate calculation of its harmonic spectrum, by frozen waves, found no imaginary mode at its own wavevectors.", "The remaining notes are on the crystal's structure and ground state.", "Its volume ends 5% smaller than in the measured structure from which it began.", "Another structure of this formula, a measured one (COD 4308564) in space group C2/c too but with its atoms arranged differently, lies 10 meV per atom below the crystal."]}, "run_times": {"this_property": ["Drawing of randomly displaced supercells: 9 s on 4 vCPUs (Intel Xeon).", "r²SCAN+rVV10 single point, 40 runs (spin-polarised): from 37 s (228 atoms, 4 k-points) to 8.4 min (380 atoms, 2×2×2 k-mesh) on 16 vCPUs, summing to 99 min.", "PBEsol+U single point, 3 runs (76 atoms, spin-polarised): from 13 s (18 k-points) to 50 s (60 k-points) on 16 vCPUs (Intel Xeon), summing to 81 s.", "PBEsol+U search for the lowest filling of the orbitals (76 atoms, 6 k-points, spin-polarised, light settings): 90 s on 4 vCPUs (Intel Xeon).", "PBEsol+U relaxation, 2 runs (76 atoms, 18 k-points, spin-polarised): 29 s (2 steps) and 66 s (14 steps) on 16 vCPUs (Intel Xeon).", "PBEsol+U single point with band energies, 2 runs (76 atoms, 60 k-points, spin-polarised): 52 s (bands at 5 k-points) and 76 s (bands at 58 k-points) on 16 vCPUs (Intel Xeon).", "PBEsol+U DFPT permittivity and Born charges with their ground state (76 atoms, 24 k-points, further k-points of its own for the field's response, spin-polarised): 69 s on 16 vCPUs (AMD EPYC).", "phono3py and FourPhonon, phonon Boltzmann transport with three-phonon scattering and randomly sampled four-phonon processes, after a fit of force constants to given forces (38 atoms, 150 three-phonon q-points): 18 min on 16 vCPUs (AMD EPYC).", "Together these used 33 vCPU-hours."]}}